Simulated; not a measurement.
{"formula": "RbAgSn2Br6", "space_group": "R3", "property": "band gap", "method": {"name": "HSE06, without phonons or spin–orbit coupling, but for the values that name the coupling", "program": "dft", "known_error": "In our tests on 80 compounds of Cu or Ag, HSE06 missed the measured gap by 0.35 eV on average, and was usually too narrow."}, "notes": ["HSE06's band edges were sought on its k-mesh, at points where the ground state's bands lie at or near their edges, and where its own levels pointed to a narrower gap. So a place that symmetry doesn't fix is usually taken from those bands, and is only rough.", "The change that spin–orbit coupling makes to the gap is from HSE06 made self-consistent with it.", "If this is a halide perovskite, its gap with the coupling is far too narrow: in our tests by 0.5 eV with germanium, and in static cubic cells by 1.1 to 2.1 with tin and 1.5 with lead.", "Coordinates of k are in the reciprocal axes of the conventional cell."], "values": {"band_gap_eV": 2.55, "gap_type": "indirect", "valence_top_at": "Γ", "conduction_bottom_at": "near k = (0, 0.22, 0.56)", "least_direct_gap_eV": 2.66, "least_direct_gap_at": "Γ", "band_gap_with_spin_orbit_eV": 2.37, "least_direct_gap_with_spin_orbit_eV": 2.45}, "structure": {"cell": {"a": 7.51, "c": 21.227}, "sites": [["Rb", "3a", 0, 0, 0], ["Ag", "3a", 0, 0, 0.4859], ["Sn", "3a", 0, 0, 0.2926], ["Sn", "3a", 0, 0, 0.8081], ["Br", "9b", 0.0279, 0.33, 0.2258], ["Br", "9b", 0.0006, 0.5985, 0.0693]], "relaxed_in": "r²SCAN+rVV10", "starting_structure": "a calculated one from the Alexandria database"}, "ground_state": {"method": "r²SCAN+rVV10", "program": "dft", "energy_above_hull_meV_per_atom": 74, "band_gap_eV": 2.16, "band_gap_with_spin_orbit_eV": 1.99, "magnetic_order": "none"}, "notes_on_the_results": {"notes": ["At their nearest, the two edges' k-points lie 0.27 Å⁻¹ apart."]}, "run_times": {"this_property": ["HSE06 single point with band energies, 2 runs (10 atoms, bands at 2 k-points): 32 s (16 k-points) and 40 s (3×3×3 k-mesh) on 16 vCPUs (Intel Xeon).", "HSE06+SOC single point with band energies (10 atoms, 16 k-points, bands at 2 k-points): 2.6 min on 16 vCPUs (Intel Xeon).", "Together these used 61 vCPU-minutes."]}}